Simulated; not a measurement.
{"formula": "Ba2GaTeSe5", "space_group": "Cmc2_1", "property": "Bader charges", "method": {"name": "r²SCAN+rVV10, with Bader's analysis of the density", "program": "our DFT code", "known_error": "In our tests on over 100 crystals, our DFT code's and VASP's mean charges of an element differed by 0.01 e in the median, and by about 0.3 e at most, in perchlorates, where our DFT code's match a calculation with all the electrons."}, "notes": ["Sites are numbered by element in the order of the structure's list, and are given only where an element's atoms differ by 0.05 e or more.", "A Bader charge is not an oxidation state: in a salt it's usually smaller, and in an alloy it also counts how the atoms share the space.", "Our own script averages the atoms' charges, and gives any maximum of the density on a bond between two like atoms of a non-metal or metalloid to those atoms.", "Electrons between the atoms, as in an electride, count as an atom's unless the density has a maximum there.", "The values leave out spin–orbit coupling."], "values": {"mean_charges_e": {"Ba": 1.46, "Ga": 1.01, "Te": 0.66, "Se": -0.92}, "charges_of_unlike_sites_e": {"Se1": -0.86, "Se2": -0.68, "Se3": -1.01, "Se4": -0.93, "Se5": -1.1}, "mean_basin_volumes_Å3": {"Ba": 26.9, "Ga": 15.4, "Te": 26.1, "Se": 34.0}}, "structure": {"cell": {"a": 4.472, "b": 18.193, "c": 13.06}, "sites": [["Ba", "4a", 0, 0.1088, 0], ["Ba", "4a", 0, 0.1338, 0.3645], ["Ga", "4a", 0, 0.4399, 0.2736], ["Te", "4a", 0, 0.2093, 0.6512], ["Se", "4a", 0, 0.0363, 0.6774], ["Se", "4a", 0, 0.2915, 0.041], ["Se", "4a", 0, 0.3165, 0.3382], ["Se", "4a", 0, 0.351, 0.6803], ["Se", "4a", 0, 0.4864, 0.9242]], "relaxed_in": "r²SCAN+rVV10", "starting_structure": "a calculated one from the Alexandria database"}, "ground_state": {"method": "r²SCAN+rVV10", "program": "our DFT code", "energy_above_hull_meV_per_atom": 73, "magnetic_order": "none"}, "run_times": {"this_property": ["Our DFT code, r²SCAN+rVV10 single point with Bader charges (18 atoms, 180 k-points): 57 s on 16 vCPUs (AMD EPYC)."]}}